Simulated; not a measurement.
{"formula": "GaAlP2", "space_group": "P-4m2", "property": "elastic stiffness", "method": {"name": "r²SCAN, from the stresses under strains of about 1% with the atoms relaxed, at 0 K", "program": "dft", "known_error": "In our tests of r²SCAN on semiconductors and insulators without moments, the bulk modulus was typically 6% from the measured one (167 crystals), and the shear modulus 4%, mostly too high (57)."}, "notes": ["The constants are the independent ones, in Voigt's notation, with x along a and y in the plane of a and b.", "The first three moduli are a polycrystal's, as Hill's means of Reuss's and Voigt's bounds, and they give the sound speeds and the Debye temperature. The hydrostatic bulk modulus is a single crystal's, in the limit of zero pressure. The minimum conductivity is Cahill's estimate of what vibrations alone would carry in the same solid fully disordered, at high temperature, and isn't the crystal's.", "An elastically stable crystal can still have unstable vibrations.", "The remaining notes are on the crystal's structure and ground state.", "The gap in r²SCAN is typically 20 to 30% too narrow, by our tests."], "structure": {"cell": {"a": 3.867, "c": 5.464}, "sites": [["Ga", "1a", 0, 0, 0], ["Al", "1c", 0.5, 0.5, 0.5], ["P", "2g", 0, 0.5, 0.2501]], "relaxed_in": "r²SCAN", "starting_structure": "a calculated one from the Materials Project"}, "values": {"bulk_modulus_GPa": 89.0, "shear_modulus_GPa": 54.4, "young_modulus_GPa": 136, "poisson_ratio": 0.25, "elastically_stable": true, "elastic_constants_GPa": {"C11": 172, "C12": 31.8, "C13": 63.9, "C33": 139, "C44": 69.3, "C66": 37.7}, "density_g_per_cm3": 3.23, "hydrostatic_bulk_modulus_GPa": 89.0, "bulk_modulus_bounds_GPa": [89.0, 89.0], "shear_modulus_bounds_GPa": [52.0, 56.8], "universal_anisotropy_index": 0.46, "bulk_over_shear_modulus": 1.64, "young_moduli_along_x_y_z_GPa": [142, 142, 99.2], "linear_compressibilities_along_x_y_z_per_TPa": [3.74, 3.74, 3.74], "longitudinal_sound_speed_km_per_s": 7.08, "transverse_sound_speed_km_per_s": 4.11, "mean_sound_speed_km_per_s": 4.56, "debye_temperature_K": 496, "minimum_lattice_thermal_conductivity_W_per_m_K": 1.1}, "ground_state": {"method": "r²SCAN", "program": "dft", "energy_above_hull_meV_per_atom": 4, "magnetic_order": "none"}, "run_times": {"this_property": ["r²SCAN relaxation in a fixed cell for the elastic constants, 2 runs (4 atoms, 216 k-points, 4 steps): 3 s each on one H100 GPU.", "r²SCAN relaxation in a fixed cell for the elastic constants, 2 runs (4 atoms, 216 k-points, 2 steps): 7 to 11 s each on 4 vCPUs.", "Together these used 72 vCPU-seconds and 6 s of an H100."]}}